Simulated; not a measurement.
{"formula": "Cu7Si2", "space_group": "P-3m1", "property": "plasma frequency and Fermi velocity", "method": {"name": "r²SCAN", "program": "The DFT code and BoltzTraP2 26.3.1", "known_error": "In our tests on 28 metals, its plasma frequencies missed the measured ones by 13% in the median and were mostly too high, most of all in the magnets Fe and FeSn, at 1.7 and 2.6 times the measured."}, "notes": ["BoltzTraP2 interpolated the bands from 608 irreducible k-points. The sums over the Fermi surface are at 300 K, without spin–orbit coupling. The plasma frequency is Drude's, unscreened. All electrons are taken to have one mean free path λ, which isn't calculated. Correlations that make electrons heavier are left out."], "structure": {"cell": {"a": 4.033, "c": 7.442}, "sites": [["Cu", "1a", 0, 0, 0], ["Cu", "2c", 0, 0, 0.3296], ["Cu", "2d", "1/3", "2/3", 0.1172], ["Cu", "2d", "1/3", "2/3", 0.4562], ["Si", "2d", "1/3", "2/3", 0.7785]], "relaxed_in": "r²SCAN", "starting_structure": "a calculated one from the Alexandria database"}, "values": {"plasma_frequency_eV": 7.61, "rms_fermi_velocity_1e5_m_per_s": 10.4, "resistivity_times_mean_free_path_1e-16_ohm_m2": 9.03, "lowest_plasma_frequency_eV": 7.03, "highest_plasma_frequency_eV": 7.88, "resistivity_times_mean_free_path_along_best_axis_1e-16_ohm_m2": 8.36, "resistivity_times_mean_free_path_along_worst_axis_1e-16_ohm_m2": 10.7}, "ground_state": {"method": "r²SCAN", "program": "dft", "energy_above_hull_meV_per_atom": 57, "magnetic_order": "none"}, "notes_on_the_results": {"notes": ["The plasma frequency is 7.88 eV in the ab plane and 7.03 along c, with a root mean square of 7.61. On their own k-mesh, these sums have 0.24 states per eV and atom at the Fermi level.", "The resistivity times λ is 8.36 × 10⁻¹⁶ Ω m² in the ab plane and 10.7 along c, with a harmonic mean of 9.03."]}, "run_times": {"this_property": ["r²SCAN single point with band energies (9 atoms, 576 k-points, bands at 101 k-points): 12 s on 4 vCPUs (Intel Xeon).", "r²SCAN single point with band energies, 4 runs (9 atoms, 576 k-points): from 10 s (bands at 320 k-points) to 28 s (bands at 608 k-points) on 16 vCPUs (AMD EPYC), summing to 60 s.", "BoltzTraP2, band interpolation and Boltzmann transport, 3 runs (9 atoms, 6 bands): from 11 s (101 irreducible k-points) to 13 s (608 irreducible k-points) on 4 vCPUs (AMD EPYC), summing to 36 s.", "Together these used 19 vCPU-minutes."]}}